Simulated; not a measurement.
{"formula": "Nb2Se9", "space_group": "C2/c", "property": "large polarons", "method": {"name": "r²SCAN+rVV10, by Fröhlich's model and Feynman's solution of it, from the band masses, the Born charges and the vibrations at Γ, with the response to a field in r²SCAN", "program": "dft", "known_error": "In our tests on six simple semiconductors and halides, the electrons' coupling lay within 20% of the value that follows from measurements in five (listed by Devreese, arXiv:cond-mat/0004497) and was half of it in CuCl (whose measured phonon we took from memory), and holes, edges of d or f bands and compounds of Pb, Bi or Po weren't tested."}, "notes": ["Spin–orbit coupling is left out. Where an edge is made of the levels of Se, other than s levels, it can change that carrier's mass severalfold, and the other values change with the mass.", "Masses are in electron masses, at the polar phonons' energy from each band edge, and α is the Fröhlich coupling. The model leaves out short-range forces, which can trap a carrier whatever its α.", "Here k is in the reciprocal vectors of the cell that is given."], "caution": "Some of these results are doubtful; see the notes after them.", "structure": {"cell": {"a": 10.929, "b": 12.786, "c": 8.191, "beta": 94.77}, "sites": [["Nb", "8f", 0.1312, 0.2316, 0.4139], ["Se", "4e", 0, 0.0813, 0.25], ["Se", "8f", 0.0591, 0.1474, 0.9588], ["Se", "8f", 0.1042, 0.3062, 0.1011], ["Se", "8f", 0.1621, 0.3488, 0.6791], ["Se", "8f", 0.2343, 0.4187, 0.4439]], "relaxed_in": "r²SCAN+rVV10", "starting_structure": "a guess, made by putting other elements into another crystal's structure, and relaxing or resizing it with learned potentials"}, "values": {"electron_frohlich_coupling": null, "electron_polaron_binding_meV": null, "electron_polaron_mass_m_e": null, "hole_frohlich_coupling": null, "hole_polaron_binding_meV": null, "hole_polaron_mass_m_e": null, "mean_longitudinal_polar_phonon_meV": null}, "ground_state": {"method": "r²SCAN+rVV10", "program": "dft", "energy_above_hull_meV_per_atom": 0, "magnetic_order": "none"}, "notes_on_the_results": {"notes": ["A polar vibration is so soft that the coupling depends on small errors in the forces. The lowest polar one lies at 35 cm⁻¹, and its kinetic energy is 88% Se and 12% Nb. Adding (2.5 meV)² to the square of each vibration's energy changes the coupling by more than our limit of 8%.", "ε∞ is 8.46 and ε₀ is 12.4, and 1/ε∞ − 1/ε₀, as a mean over directions, is 0.0317. The longitudinal polar modes that screen most lie between 7 and 20 meV. Of all this, only ε∞ counts as a value.", "Electrons, at a point near k = (0.16, 1, −0.39): the conductivity mass is 0.85, and α uses ⟨√m⟩² = 1.0. Summed over the polar modes, α is 0.99, and with a mean phonon of 11 meV the length √(ħ/2mω) is 18.1 Å. The polaron is bound by 11.3 meV, and its mass is 1.1. With the band's anisotropy, the coupling is taken to add to the polaron's mass as α = 1.61 would in a round band. By direction and band, the masses run from about 0.39 to 2.0 or more, so one mass stands for them only roughly. None of these numbers for the electrons counts as a value, since they rest on that soft vibration.", "Holes, at the zone-boundary point k = (0, 1, 0): the conductivity mass is 2.1, and α uses ⟨√m⟩² = 3.0. Summed over the polar modes, α is 2.16, and with a mean phonon of 11 meV the length √(ħ/2mω) is 10.8 Å. The polaron is bound by 24.4 meV, and its mass is 3.9. With the band's anisotropy, the coupling is taken to add to the polaron's mass as α = 2.92 would in a round band. By direction and band, the masses run from about 0.84 to 9.9 or more, so one mass stands for them only roughly. None of these numbers for the holes counts as a value, since they rest on that soft vibration.", "The lowest vibration at Γ, at 8 cm⁻¹, is too near zero to tell whether the crystal would distort.", "With so narrow a calculated gap, ε∞ and a light band's mass can be far off, and the polarons' values with them.", "The remaining notes are on the crystal's structure and ground state.", "At its size, the gap in r²SCAN+rVV10 is typically 20 to 40% too narrow, by our tests, and can be under half the real one."]}, "run_times": {"this_property": ["r²SCAN+rVV10 finite-difference Γ-point phonons with their ground state (22 atoms, 48 k-points): 18 min on 16 vCPUs (Intel Xeon).", "r²SCAN DFPT permittivity and Born charges with their ground state (22 atoms, 48 k-points, further k-points of its own for the field's response): 2.5 min on 16 vCPUs (AMD EPYC).", "r²SCAN+rVV10 single point with band energies, 4 runs (22 atoms, 48 k-points): from 7 s (bands at 10 k-points) to 74 s (bands at 105 k-points) on 16 vCPUs, summing to 2.1 min.", "Together these used 5.9 vCPU-hours."]}}